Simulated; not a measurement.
{"formula": "TaNbVMo", "space_group": "Imm2", "property": "orbital make-up of the electronic states", "method": {"name": "r²SCAN, with Löwdin's projections of the states", "program": "our DFT code", "known_error": "In our tests on 61 crystals, our DFT code and VASP agreed within 0.05 eV on a centre and 1 point on a share nine times in ten, but another choice of orbitals often changes a share by 10 to 60% of itself, and typically moves a centre by 0.1 eV, or by 0.3 for an early metal's d and 0.7 for a metal's p."}, "notes": ["Our DFT code projects the states on free atoms' orbitals, made orthogonal by Löwdin's method, and our own script averages over energy, so counts and shares are approximate.", "A shell's centre is the mean energy of the middle 80% of its filled states, over all its element's atoms, and its marks are the means around their 10% and 90% points. Its count includes its share of the bonds, so a formally empty shell has one too.", "Energies are from the Fermi level, and states are counted down to −17 eV. A shell may have gaps between its marks, so its centre is a mean and needn't be a level. Weight in a distant band can pull a mark far out, and the centre too.", "Densities of states are of both spins, and are converged to about 5%, except beside narrow peaks and in dips. Those at the Fermi level are averaged over about 0.1 eV, so beside a steep edge they take in its tail.", "The rest of the states lies in shells that aren't named, such as most elements' outer s, or in no orbital, as between the atoms. Most metals' empty p shells aren't projected on, so their neighbours' counts and shares take in part of that weight.", "These states are calculated without spin–orbit coupling, which would split Ta 5d."], "caution": "The crystal's structure or ground state is in some doubt; see the notes after the results.", "structure": {"cell": {"a": 3.18, "b": 4.504, "c": 9.092}, "sites": [["Ta", "2a", 0, 0, 0], ["Nb", "2b", 0, 0.5, 0.2374], ["V", "2b", 0, 0.5, 0.7596], ["Mo", "2a", 0, 0, 0.4935]], "relaxed_in": "r²SCAN", "starting_structure": "a calculated one from the Alexandria database"}, "values": {"filled_shells": {"Ta 5d": {"electrons_per_atom": 3.9, "centre_eV": -2.03, "lower_mark_eV": -3.7, "upper_mark_eV": -0.5}, "Nb 4d": {"electrons_per_atom": 4.3, "centre_eV": -1.93, "lower_mark_eV": -3.7, "upper_mark_eV": -0.4}, "V 3d": {"electrons_per_atom": 3.8, "centre_eV": -1.34, "lower_mark_eV": -3.2, "upper_mark_eV": -0.3}, "Mo 4d": {"electrons_per_atom": 5.4, "centre_eV": -2.06, "lower_mark_eV": -3.8, "upper_mark_eV": -0.6}}, "states_at_the_fermi_level_per_eV_per_atom": 0.96, "mean_states_per_eV_per_atom_in_ranges_from_the_fermi_level": {"−1.5 to 0 eV": 1.36, "−0.3 to 0 eV": 1.14, "0 to 0.3 eV": 0.83, "0 to 1.5 eV": 0.61}, "shares_at_the_fermi_level_percent": {"V 3d": 33, "Nb 4d": 22, "Ta 5d": 17, "Mo 4d": 13, "the rest": 14}, "states_at_the_fermi_level_per_eV_per_atom_of_its_element": {"Ta 5d": 0.66, "Nb 4d": 0.86, "V 3d": 1.26, "Mo 4d": 0.52}}, "ground_state": {"method": "r²SCAN", "program": "our DFT code", "energy_above_hull_meV_per_atom": 77, "magnetic_order": "ferromagnetic", "kind_of_order_is_decided_in_this_method": false}, "notes_on_the_results": {"notes": ["Within 1.5 eV of the Fermi level the density of states, per eV and atom and averaged over about 0.1 eV, is highest (1.51) at the lower end of that range. Within 1.5 eV of the Fermi level it is lowest (0.47) at +1.00 eV.", "The remaining notes are on the crystal's structure and ground state.", "The magnetic order is undecided, since the lowest states are too close to rank with confidence. DFT often gives a metal weak moments that the real one lacks, so this one's may not be real."]}, "run_times": {"this_property": ["Our DFT code, r²SCAN single point with density of states (4 atoms, 12×12×12 k-mesh, 22×22×22 k-mesh for the density of states, spin-polarised): 2.0 min on 16 vCPUs (AMD EPYC)."]}}